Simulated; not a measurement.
{"property": "binding energies and charge levels of a defect pair", "host": "rock-salt MgO", "formula": "MgO", "space_group": "Fm-3m", "defect": "F on a site of O next to N on a site of O", "symbol": "F_O–N_O", "method": "The defects' values and the gaps are calculated by DFT, and not measured. The main ones are the hybrid HSE06's, with PBE0's and r²SCAN's beside them where those were obtained. The program is the DFT code, a plane-wave PAW code, at 420 eV, with one mean-value k-point in each supercell. In every functional the cell is held at r²SCAN's lattice, and the host's sites and the distances between them are r²SCAN's. At each charge r²SCAN relaxed many starts in the small cell (sites, bonds made or broken, spins and random moves), and the best of those in the main cell. HSE06 then relaxed the best few at the charges that might be stable, with further starts where a carrier might settle on one atom. PBE0, whose gap is wider, relaxed HSE06's lowest states again. Charged cells have Kumagai and Oba's correction (Phys. Rev. B 89, 195205), by our own code, with the static permittivity. Band edges are the perfect crystal's in the same functional, a hybrid's from a coarse mesh plus r²SCAN's change to a fine one, and they aren't shifted to the measured gap. As a check of the size, r²SCAN's lowest structures were relaxed again in the large cell. There is no spin–orbit coupling, dispersion term or vibrational energy. Each run's spin is collinear and fixed. Open shells with no net spin were tried only on dangling bonds in a covalent crystal, or where some moments had turned over by themselves. Holes on separate anions were mostly tried only with parallel spins, so their net spin is undecided.", "known_error": "Against 60 measured levels of pairs, most of them in Si and none a deep one in an oxide, this method's HSE06 missed by 0.09 eV on average and by at most 0.42, so close levels or spins may be in the wrong order, and 14 of the 60 came out metastable or at or beyond a band's edge. Against 18 measured binding energies HSE06 missed by 0.21 eV on average and by at most 0.74, nearly always binding too strongly. Other functionals' values weren't checked against measurements. Levels in wide-gap oxides and nitrides are probably less sure, since they move with the share of exact exchange. The large cell moved about 95% of r²SCAN's levels and bindings by 0.09 eV or less, though it tends to move a layered host's further. Searching 61 defects again, with three times the random moves, found a lower state in HSE06 for 5 of them, by 0.2 to 0.5 eV, and at 7 of 183 stable charges.", "definitions": "The two parts are nearest neighbours of their kinds of site, and an interstitial lies beside its partner or on an atom beside it. A binding energy is the separate parts' energy less the pair's, so it's positive where they attract. At a fixed charge the parts share it in the cheapest way that their counted states allow, which may leave a hole (h⁺) or an electron (e⁻) to the crystal. At a given Fermi level each has its own stable charge, and electrons come and go at that level. A neutral defect is the lowest of its neutral state and its charged ones with their carriers given to the crystal, at the band's edge or self-trapped. Each charge has the lowest sites, shape and spin that were found for it, so a level may join states on unlike sites. Levels are thermodynamic. Stable charges, structures and unlabelled values are HSE06's. A level at or just beyond an edge is of a localised state, and may lie inside the real gap, above all where HSE06's is too narrow. Another functional's values are for the same charges, from its own valence band, and may lie outside its own gap. They're left out where no such state was obtained in it, or its lowest isn't counted. A state isn't counted if a carrier has over 30% of its weight spread on the far half of the atoms, so shallow, hydrogen-like levels are missing, and such a donor or acceptor shows as charged across the gap. Nor is one in which the host breaks down at an extreme charge, by joining its anions with more holes than the parts bring or by further atoms leaving their sites, though most that have a milder charge's shape do count, as do most pairs with v_O at +2. Such states weren't searched in full. A state's energy is its cell's less the perfect cell's, with its electrons exchanged at the valence band's top and no reservoir for its atoms. Its nearest atoms are in Å from its middle. An atom's moment is the spin in its share of the cell, which can be a neighbour's dangling bond's. A small v is a vacancy.", "notes_with_values_in_HSE06_unless_they_name_another_method": ["Some of these results are doubtful; see the notes after them."], "band_gap_eV": {"HSE06": 6.54, "PBE0": 7.28, "r2SCAN": 5.68}, "binding_energies": {"at_fixed_charge": [{"reaction": "F_O(+1) + N_O(+3) → F_O–N_O(+4)", "binding_eV": {"HSE06": -0.8, "PBE0": -0.8, "r2SCAN": -0.82, "r2SCAN_in_the_large_cell": -0.8}}, {"reaction": "F_O(+1) + N_O(+1) → F_O–N_O(+2)", "binding_eV": {"HSE06": -0.38, "PBE0": -0.38, "r2SCAN": -0.37, "r2SCAN_in_the_large_cell": -0.35}}, {"reaction": "F_O(+1) + N_O(0) → F_O–N_O(+1)", "binding_eV": {"HSE06": 0.08, "PBE0": 0.08, "r2SCAN": 0.09, "r2SCAN_in_the_large_cell": 0.08}}, {"reaction": "F_O(+1) + N_O(-1) → F_O–N_O(0)", "binding_eV": {"HSE06": 0.54, "PBE0": 0.54, "r2SCAN": 0.55, "r2SCAN_in_the_large_cell": 0.52}}], "by_fermi_level_in_HSE06": [{"fermi_level": "the valence band's top", "reaction": "F_O(+1) + N_O(+4) + e⁻ → F_O–N_O(+4)", "binding_eV": {"HSE06": -1.01}}, {"fermi_level": "mid-gap", "reaction": "F_O(+1) + N_O(-1) → F_O–N_O(0)", "binding_eV": {"HSE06": 0.54}}, {"fermi_level": "the conduction band's bottom", "reaction": "F_O(+1) + N_O(-1) → F_O–N_O(0)", "binding_eV": {"HSE06": 0.54}}], "between_neutral_defects_in_HSE06": {"binding_eV": {"HSE06": 4.63}, "with_their_carriers_in_the_crystal": ["F_O(+1)"]}, "further_apart_in_r2SCAN": {"charge": 0, "about": "Some pairings beyond nearest neighbours, on the nearest pair's kinds of site, each relaxed once at its spin, with no search. A negative energy means that it's bound more strongly.", "pairings": [{"sites_apart_Å": 4.21, "energy_above_the_nearest_pair_eV": {"r2SCAN": 0.13}}]}}, "stable_charges_in_HSE06": [4, 2, 1, 0], "charge_transition_levels": [{"transition": "(+4/+2)", "above_valence_band_eV": {"HSE06": 0.08, "PBE0": 0.46, "r2SCAN": -1.02, "r2SCAN_in_the_large_cell": -0.98}, "below_conduction_band_in_HSE06_eV": 6.46}, {"transition": "(+2/+1)", "above_valence_band_eV": {"HSE06": 0.61, "PBE0": 0.98, "r2SCAN": -0.03, "r2SCAN_in_the_large_cell": 0.0}, "below_conduction_band_in_HSE06_eV": 5.93}, {"transition": "(+1/0)", "above_valence_band_eV": {"HSE06": 1.99, "PBE0": 2.38, "r2SCAN": 1.31, "r2SCAN_in_the_large_cell": 1.32}, "below_conduction_band_in_HSE06_eV": 4.55}], "levels_of_metastable_charges_between": [{"transition": "(+4/+3)", "above_valence_band_eV": {"HSE06": 0.22, "r2SCAN": -0.8}, "below_conduction_band_in_HSE06_eV": 6.32}], "parts_alone": {"F_O": {"stable_charges_in_HSE06": [1], "charge_transition_levels": [], "levels_at_or_just_beyond_an_edge_in_HSE06": [{"transition": "(+1/-1)", "above_valence_band_eV": {"HSE06": 6.85, "PBE0": 7.25, "r2SCAN": 6.15, "r2SCAN_in_the_large_cell": 6.15}, "below_conduction_band_in_HSE06_eV": -0.31, "below_conduction_band_in_PBE0_eV": 0.03}]}, "N_O": {"stable_charges_in_HSE06": [4, 3, 1, 0, -1], "charge_transition_levels": [{"transition": "(+4/+3)", "above_valence_band_eV": {"HSE06": 0.21, "PBE0": 0.58, "r2SCAN": -0.62, "r2SCAN_in_the_large_cell": -0.57}, "below_conduction_band_in_HSE06_eV": 6.33}, {"transition": "(+3/+1)", "above_valence_band_eV": {"HSE06": 0.29, "PBE0": 0.66, "r2SCAN": -0.79, "r2SCAN_in_the_large_cell": -0.75}, "below_conduction_band_in_HSE06_eV": 6.25}, {"transition": "(+1/0)", "above_valence_band_eV": {"HSE06": 1.07, "PBE0": 1.45, "r2SCAN": 0.42, "r2SCAN_in_the_large_cell": 0.43}, "below_conduction_band_in_HSE06_eV": 5.47}, {"transition": "(0/-1)", "above_valence_band_eV": {"HSE06": 2.45, "PBE0": 2.84, "r2SCAN": 1.77, "r2SCAN_in_the_large_cell": 1.76}, "below_conduction_band_in_HSE06_eV": 4.1}], "levels_of_metastable_charges_between": [{"transition": "(+3/+2)", "above_valence_band_eV": {"HSE06": 0.45, "PBE0": 0.82, "r2SCAN": -0.57, "r2SCAN_in_the_large_cell": -0.53}, "below_conduction_band_in_HSE06_eV": 6.09}, {"transition": "(+2/+1)", "above_valence_band_eV": {"HSE06": 0.12, "PBE0": 0.5, "r2SCAN": -1.01, "r2SCAN_in_the_large_cell": -0.98}, "below_conduction_band_in_HSE06_eV": 6.42}]}}, "states": [{"method": "HSE06", "charge": 5, "stable_for_fermi_levels_eV": null, "net_spin_μB": 1, "structure": "One F lies on a 6-fold site of O, with 6 Mg at 2.18 to 2.31 Å. One N lies between the sites, with 2 O at 1.35 to 1.36 Å and 4 Mg at 1.96 to 2.37 Å. A 6-fold site of O is empty, 5.07 Å from the F and 1.68 Å from the N. Those two atoms are 3.39 Å apart. Its largest moments, in μB, are 0.55 on N, 0.17 on O and 0.16 on O.", "energy_eV": {"HSE06": -57.594}, "of_which_Kumagai_Oba_correction_eV": 4.419}, {"method": "HSE06", "charge": 4, "stable_for_fermi_levels_eV": [0.0, 0.08], "net_spin_μB": 0, "structure": "One N lies between the sites, with 2 O at 1.49 Å and 4 Mg at 1.91 to 2.50 Å. One F lies on a 6-fold site of O, with 6 Mg at 2.11 to 2.31 Å and 1 N at 2.53 Å. A 6-fold site of O is empty, 1.41 Å from the N and 3.16 Å from the F. Those two atoms are 2.53 Å apart.", "energy_eV": {"HSE06": -57.976}, "of_which_Kumagai_Oba_correction_eV": 2.816, "nearest_atoms": ["N -0.32 -0.75 0.32", "F 1.28 0.41 -1.27", "O 0.88 -1.51 0.77", "O -0.77 -1.51 -0.88", "Mg -1.26 -2.11 1.26", "Mg 3.38 0.36 -1.18", "Mg 1.18 0.36 -3.38", "Mg 1.17 2.57 -1.17", "Mg -1.03 0.47 -1.33", "Mg 1.33 0.47 1.03", "Mg -3.24 0.32 0.96", "Mg -0.97 0.32 3.25", "Mg 1.26 -1.88 -1.26", "Mg -0.96 2.64 0.96", "O 3.25 0.33 -3.24", "O 1.14 2.43 -3.24", "O 3.24 2.43 -1.13", "O -0.96 2.38 3.00", "O 1.08 0.32 3.01", "O -3.01 0.32 3.00", "O -3.01 2.39 0.94", "O -3.01 0.32 -1.09", "O 3.24 -1.74 -1.13", "O 1.13 -1.74 -3.24", "O 1.10 2.41 0.92", "O -0.92 2.41 -1.10"]}, {"method": "HSE06", "charge": 3, "stable_for_fermi_levels_eV": null, "net_spin_μB": 1, "structure": "One N lies 0.75 Å from a 6-fold site of O, with 1 O at 1.44 Å and 4 Mg at 1.99 to 2.42 Å. One F lies on a 6-fold site of O, with 6 Mg at 2.14 to 2.41 Å, 1 O at 2.66 Å and 1 N at 2.68 Å. Those two atoms are 2.68 Å apart. Of the host's other atoms, these have drawn apart: O–Mg from 2.10 to 2.93 Å and O–Mg from 2.10 to 2.84 Å. Its largest moments, in μB, are 0.71 on N and 0.15 on O.", "energy_eV": {"HSE06": -57.755}, "of_which_Kumagai_Oba_correction_eV": 1.592}, {"method": "HSE06", "charge": 2, "stable_for_fermi_levels_eV": [0.08, 0.61], "net_spin_μB": 2, "structure": "One N lies on a 6-fold site of O, with 6 Mg at 2.19 to 2.25 Å. One F lies on a 6-fold site of O, with 6 Mg at 2.20 to 2.21 Å. Those two atoms are 2.95 Å apart. Its largest moments, in μB, are 1.51 on N.", "energy_eV": {"HSE06": -57.811}, "of_which_Kumagai_Oba_correction_eV": 0.732, "nearest_atoms": ["N -1.04 0.00 1.04", "F 1.04 0.00 -1.04", "Mg -1.15 0.01 -1.14", "Mg 1.14 0.01 1.15", "Mg 3.25 0.00 -1.04", "Mg 1.04 0.00 -3.25", "Mg 1.03 2.22 -1.03", "Mg 1.03 -2.21 -1.03", "Mg -1.12 0.00 3.29", "Mg -1.09 -2.25 1.09", "Mg -3.29 0.00 1.12", "Mg -1.08 2.25 1.08", "O 1.00 -2.06 1.05", "O -1.05 -2.06 -1.00", "O 1.01 2.07 1.05", "O -1.05 2.07 -1.01", "O 3.11 0.00 -3.10", "O 1.02 2.08 -3.10", "O 3.10 2.08 -1.02", "O 1.02 -2.08 -3.10", "O 3.10 -2.08 -1.02", "O -3.16 0.00 -0.99", "O 0.99 0.00 3.16"], "next_state_found": {"method": "HSE06", "higher_by_eV": {"HSE06": 0.75}, "net_spin_μB": 0, "structure": "One N lies 0.49 Å from a 6-fold site of O, with 1 O at 1.73 Å and 5 Mg at 2.01 to 2.51 Å. One F lies on a 6-fold site of O, with 6 Mg at 2.11 to 2.41 Å and 1 O at 2.71 Å. Those two atoms are 2.82 Å apart. Of the host's other atoms, these have drawn apart: O–Mg from 2.10 to 2.88 Å and O–Mg from 2.10 to 2.79 Å."}}, {"method": "HSE06", "charge": 1, "stable_for_fermi_levels_eV": [0.61, 1.99], "net_spin_μB": 1, "structure": "One N lies on a 6-fold site of O, with 6 Mg at 2.10 to 2.17 Å. One F lies on a 6-fold site of O, with 6 Mg at 2.17 to 2.25 Å. Those two atoms are 2.98 Å apart. Its largest moments, in μB, are 0.78 on N.", "energy_eV": {"HSE06": -57.204}, "of_which_Kumagai_Oba_correction_eV": 0.184, "nearest_atoms": ["N 1.05 0.00 -1.05", "F -1.05 0.00 1.05", "Mg -1.04 -0.02 -1.19", "Mg 1.20 0.03 1.04", "Mg 3.21 0.02 -1.09", "Mg 1.10 -0.02 -3.21", "Mg 1.07 -2.17 -1.11", "Mg -3.22 0.00 1.02", "Mg -1.02 0.00 3.23", "Mg 1.11 2.17 -1.06", "Mg -1.02 -2.21 1.02", "Mg -1.02 2.21 1.02", "O -3.10 0.00 3.10", "O -3.09 2.08 1.02", "O -1.02 2.08 3.10", "O -1.02 -2.08 3.10", "O -3.10 -2.08 1.02", "O 1.06 -2.07 1.00", "O -1.00 2.08 -1.06", "O -3.10 0.00 -1.06"]}, {"method": "HSE06", "charge": 0, "stable_for_fermi_levels_eV": [1.99, 6.54], "net_spin_μB": 0, "structure": "One F lies on a 6-fold site of O, with 6 Mg at 2.14 to 2.28 Å. One N lies on a 6-fold site of O, with 6 Mg at 2.04 to 2.08 Å. Those two atoms are 3.03 Å apart.", "energy_eV": {"HSE06": -55.215}, "of_which_Kumagai_Oba_correction_eV": 0, "nearest_atoms": ["F -1.07 0.00 1.07", "N 1.07 0.00 -1.07", "Mg -0.96 0.00 -1.21", "Mg 1.21 0.00 0.96", "Mg 1.09 -2.06 -1.09", "Mg 1.09 2.06 -1.09", "Mg 3.15 0.00 -1.10", "Mg 1.10 0.00 -3.15", "Mg -1.01 0.00 3.21", "Mg -3.21 0.00 1.01", "Mg -1.00 2.21 1.00", "Mg -1.00 -2.21 1.00", "O -3.10 0.00 3.10", "O -1.01 2.08 3.09", "O -1.01 -2.08 3.09", "O -3.09 2.08 1.01", "O -3.09 -2.08 1.01", "O -3.09 0.00 -1.07", "O 1.07 0.00 3.09"]}], "search": {"charges_tried": [-2, -1, 0, 1, 2, 3, 4, 5, 6], "r2SCAN_relaxations_in_the_small_cell": 453, "r2SCAN_relaxations_in_the_main_cell": 36, "HSE06_relaxations": 12}, "host_crystal": {"lattice": "relaxed in r²SCAN", "primitive_cell_Å": ["2.1022 -2.1022 0.0000", "-2.1022 0.0000 -2.1022", "2.1022 2.1022 0.0000"], "atoms_Å": ["Mg 0.0000 0.0000 0.0000", "O 2.1022 0.0000 0.0000"], "static_permittivity_in_r2SCAN_xx_yy_zz": [9.8, 9.8, 9.8], "supercells": {"small": {"atoms": 78, "nearest_image_Å": 9.9}, "main": {"atoms": 160, "nearest_image_Å": 12.6, "matrix": [[1, 4, 5], [-1, -2, 3], [3, -2, -1]], "k_point": [0.23, -0.23, -0.25]}, "large": {"atoms": 350, "nearest_image_Å": 16}}}, "notes_on_the_results": {"notes_with_values_in_HSE06_unless_they_name_another_method": ["F_O–N_O(+4) has a charge correction of 2.8 eV, so its energy is less sure.", "N_O(+4) has a charge correction of 2.9 eV, so its energy is less sure."]}, "run_times": ["search of many r²SCAN relaxations, four at a time, in the small cell, 12 runs (78 atoms): 374 to 1,377 s each on 16 vCPUs (AMD EPYC).", "r²SCAN relaxation, in the main cell, 38 runs: 43 to 543 s each on 8 vCPUs (AMD EPYC, Intel Xeon).", "HSE06 band edges, in the primitive cell (2 atoms): 10 s on 32 vCPUs (AMD EPYC).", "r²SCAN band edges, in the primitive cell, 2 runs (2 atoms): 6 to 21 s each on 32 vCPUs (AMD EPYC).", "HSE06 relaxation, in the main cell, 13 runs: 5 to 16 s each on one H100.", "r²SCAN relaxation, in the large cell, 5 runs: 6 to 10 s each on one H100.", "PBE0 relaxation, in the main cell, 5 runs: 5 to 10 s each on one H100.", "PBE0 band edges, in the primitive cell (2 atoms): 7 s on 32 vCPUs (AMD EPYC)."]}